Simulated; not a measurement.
{"material": "amorphous SiO₂/largely crystalline HfO₂ with an oxide layer of 75% C and 25% Ag", "family": "dipole layers between amorphous silica and largely crystalline hafnia", "design": {"dopant": "C", "codopant": "Ag", "share": 25}, "added_cations_1e14_per_cm2": {"Ag": 1.81, "C": 5.44}, "method": "Learned potentials made this structure. NEP89 quenched the two films, and PET-MAD relaxed them, and then, with every mass set to 25 u, melted the middle of the stack at 5000 K, held it at 3200 K for 4.5 ps, cooled it to 1400 K in 9 ps and then to 100 K, and relaxed it. r²SCAN at 500 eV (PAW, Γ point, dipole correction) then relaxed it for up to 12 steps, towards 0.12 eV/Å. Atoms tagged 0 stayed where the potentials put them, and those tagged 2 moved as one body. The undoped stacks' and crystalline oxides' values were calculated beforehand in the DFT code, with the same PAW files. A threshold shift is the vacuum step of a blank, which is the same stack with a layer of HfO₂, less this stack's. In trials with C alone, no chain of bonds joined the silica to the hafnia in 12 of 16 cells. The shift of such a cell is that of two separate faces with the oxide between them, and not of a bonded gate stack. About half of the carbon was free CO₂.", "check_against_measurements": "This method missed its check: for six elements, differences between mean shifts were 0.32 V off, where 0.25 was allowed and predicting no change gives 0.44. That supports a large change's direction, and not its size. The other quantities are unchecked. No measured shift was compared for Ag. No measured shift was compared for C.", "limits": "There is no silicon channel, gate metal or fixed charge, and the layer was put at the interface by hand. The potentials have no explicit long-range electrostatics. PET-MAD's energies favour large dipoles more than r²SCAN's do, so it probably exaggerates differences between layers. The slab's free faces can set its gap. The melt's height is fixed by an assumed volume for each oxide, which the added thickness mostly repeats.", "note": "This is one small glass. Its step scatters from glass to glass by 0.6 to 1.2 V, depending on the layer, so only the mean of many is a prediction. A state's shares are as the DFT code divides it among the atoms, and another division would give other shares.", "zero_of_the_shifts": "The blank only adds HfO₂ to HfO₂, which should shift nothing, yet its vacuum step lies 0.26 ± 0.05 V from that of the stack with no layer, for an unknown cause. So the zero of these shifts is unsure by about that much, and those from the blank were mostly more negative than the measured ones.", "threshold_shift_of_all_cells_V": {"mean": -0.97, "standard_error": 0.121, "cells": 117, "mean_from_the_stack_with_no_layer": -0.696}, "r2SCAN": {"vacuum_step_hafnia_less_silica_eV": -0.441, "slab_gap_eV": 3.149, "highest_filled_state_shares": {"O": 0.96, "Si": 0.0, "Hf": 0.04, "Ag": 0.0, "C": 0.0}, "lowest_empty_state_shares": {"O": 0.49, "Si": 0.05, "Hf": 0.05, "Ag": 0.38, "C": 0.04}, "threshold_shift_V": -0.649, "largest_force_left_eV_per_angstrom": 0.277, "dopants": {"Ag": {"effective_coordination_number": 2.19, "oxygen_bond_angstrom": 2.219, "share_of_its_oxygens_on_Si": 0.25, "share_of_its_oxygens_on_Hf": 0.75}, "C": {"effective_coordination_number": 2.16, "oxygen_bond_angstrom": 1.181, "share_of_its_oxygens_on_Si": 0.0, "share_of_its_oxygens_on_Hf": 0.23}}, "Si_O_Si_bridges": 47, "oxygens_on_one_Si": 2, "O_O_bonds": 0}, "structure_from_the_learned_potentials": {"cell_angstrom": [10.5, 10.5, 30.0], "elements": "O O O Si O O Si Si O O O O O O Si O O Si Si O O O Si O O Si Si Si Si O O O Si Si O O O O O O O O O Si O Si O O O O O O Si Si Si O Si O Si O Si O O Si O Si Si O O O O O O O Hf Hf O O O Hf O O O Hf O Hf Hf O O O O Hf O Hf O O Hf O Hf O Hf O O Hf O Hf O O O O O O Hf O O O O Hf Hf Hf O O O O O Hf O Hf O O O Hf Hf Hf O O Hf O Hf O O O O O O O Ag O C C O O O C O O O O C C Ag O C O O", "tags": "010101000100110001111001111100000010100001110011001100111000000011110011212111122111122221111111211112222122122221112211222111121211211221221121111111111111111111111", "positions_angstrom": [[1.491, 1.993, 8.816], [2.138, 4.225, 10.33], [9.067, 2.102, 5.31], [4.762, 9.127, 11.535], [9.126, 8.83, 7.468], [2.501, 6.13, 12.113], [10.117, 4.784, 8.192], [3.852, 3.66, 6.479], [1.049, 8.034, 7.534], [6.213, 9.386, 12.245], [8.272, 7.332, 5.467], [5.706, 0.946, 8.037], [7.428, 2.183, 9.703], [0.365, 10.105, 9.1], [5.2, 6.271, 7.094], [8.322, 10.027, 5.272], [3.523, 3.583, 8.039], [0.764, 0.967, 9.87], [1.973, 4.616, 11.919], [0.375, 4.534, 12.217], [8.776, 9.002, 11.771], [2.605, 4.09, 5.567], [10.39, 8.672, 8.47], [1.779, 0.762, 11.134], [9.106, 6.356, 11.708], [8.462, 2.155, 10.951], [7.524, 9.981, 11.473], [9.583, 4.841, 11.334], [1.323, 4.971, 5.941], [8.034, 4.657, 5.664], [4.728, 7.453, 6.088], [4.507, 6.543, 8.541], [7.152, 0.854, 8.788], [3.943, 8.838, 6.384], [2.503, 7.754, 10.042], [4.949, 4.838, 6.389], [9.952, 4.736, 9.769], [9.481, 3.463, 7.488], [6.614, 1.457, 5.591], [8.233, 0.871, 7.569], [0.058, 4.29, 5.202], [7.312, 10.12, 9.85], [2.646, 3.784, 13.088], [3.876, 7.868, 9.182], [1.112, 4.947, 7.569], [1.286, 8.006, 5.922], [9.914, 1.653, 10.48], [3.729, 2.325, 10.339], [4.82, 10.1, 5.957], [6.773, 6.34, 7.355], [8.5, 3.634, 11.649], [9.959, 7.754, 9.717], [9.26, 3.594, 5.87], [5.319, 1.043, 6.447], [2.698, 3.058, 9.325], [4.285, 10.484, 10.857], [3.357, 1.175, 11.432], [9.29, 6.03, 7.552], [9.034, 8.709, 5.843], [0.013, 8.662, 5.194], [8.076, 6.075, 6.471], [2.578, 8.879, 5.533], [1.52, 6.485, 5.444], [8.101, 0.973, 5.946], [3.498, 8.506, 12.384], [2.293, 7.645, 11.657], [9.778, 7.807, 11.319], [0.748, 8.065, 11.984], [3.565, 8.89, 7.962], [4.25, 2.17, 6.051], [5.05, 8.164, 10.271], [7.829, 1.034, 12.012], [6.946, 5.356, 24.1], [2.726, 3.601, 16.373], [4.233, 5.594, 24.2], [1.547, 6.968, 19.51], [0.98, 1.616, 18.896], [2.184, 3.86, 20.802], [8.845, 10.409, 19.479], [4.35, 1.691, 24.239], [8.257, 0.242, 24.242], [2.451, 7.272, 16.594], [5.377, 5.338, 18.12], [9.201, 5.28, 20.536], [5.516, 7.299, 15.097], [7.015, 7.284, 23.414], [1.451, 3.55, 22.631], [5.312, 7.306, 24.633], [0.031, 3.474, 24.219], [8.435, 1.298, 21.856], [0.364, 8.561, 18.78], [3.192, 2.643, 14.6], [0.676, 10.238, 20.786], [4.615, 9.119, 20.419], [7.61, 4.165, 21.033], [2.599, 6.466, 21.236], [9.608, 9.064, 24.035], [3.382, 9.496, 22.06], [4.012, 5.148, 20.377], [5.897, 0.222, 20.746], [1.459, 3.701, 18.944], [8.074, 8.042, 24.806], [8.36, 6.166, 22.269], [9.224, 5.093, 23.794], [5.741, 1.94, 22.806], [4.98, 1.836, 19.734], [2.764, 2.1, 23.158], [4.944, 5.381, 22.385], [3.537, 0.379, 19.68], [2.379, 5.006, 23.637], [3.028, 10.483, 24.399], [8.533, 8.997, 22.325], [6.435, 3.862, 22.652], [2.922, 8.512, 19.356], [5.096, 3.48, 20.843], [5.744, 8.765, 18.586], [10.307, 6.753, 24.28], [4.223, 8.92, 23.869], [6.385, 6.946, 18.794], [9.424, 8.71, 20.306], [4.681, 3.641, 24.714], [5.541, 0.001, 24.36], [8.068, 3.281, 23.698], [7.939, 7.774, 16.921], [0.138, 7.19, 21.026], [9.843, 1.408, 20.306], [3.497, 3.031, 18.829], [9.435, 1.785, 23.576], [1.967, 10.234, 16.873], [0.256, 0.336, 24.187], [2.745, 5.466, 18.809], [4.572, 3.681, 17.198], [6.877, 0.101, 22.734], [1.735, 10.174, 18.927], [9.963, 3.378, 19.896], [2.927, 7.334, 24.095], [1.737, 0.204, 22.666], [8.203, 7.114, 19.709], [1.343, 6.811, 22.888], [5.848, 8.755, 22.466], [0.432, 1.837, 22.083], [0.008, 4.971, 22.167], [0.885, 8.78, 23.002], [3.678, 0.808, 15.893], [9.597, 3.808, 16.594], [5.024, 3.22, 15.23], [6.23, 2.571, 13.469], [8.571, 9.887, 16.217], [2.401, 0.571, 16.0], [1.524, 7.461, 15.922], [1.651, 1.226, 15.218], [5.634, 4.887, 12.066], [8.12, 4.938, 17.974], [8.87, 4.381, 17.279], [3.743, 1.411, 12.963], [7.019, 5.536, 15.036], [6.677, 5.298, 10.036], [5.172, 6.96, 20.324], [6.149, 5.095, 11.041], [8.261, 8.842, 16.577], [5.006, 10.208, 17.205], [0.584, 7.635, 15.267], [6.26, 6.413, 15.041], [5.749, 2.206, 17.98], [0.234, 5.465, 18.955]]}, "structure_after_r2SCAN": {"cell_angstrom": [10.5, 10.5, 30.0], "elements": "O O O Si O O Si Si O O O O O O Si O O Si Si O O O Si O O Si Si Si Si O O O Si Si O O O O O O O O O Si O Si O O O O O O Si Si Si O Si O Si O Si O O Si O Si Si O O O O O O O Hf Hf O O O Hf O O O Hf O Hf Hf O O O O Hf O Hf O O Hf O Hf O Hf O O Hf O Hf O O O O O O Hf O O O O Hf Hf Hf O O O O O Hf O Hf O O O Hf Hf Hf O O Hf O Hf O O O O O O O Ag O C C O O O C O O O O C C Ag O C O O", "tags": "010101000100110001111001111100000010100001110011001100111000000011110011212111122111122221111111211112222122122221112211222111121211211221221121111111111111111111111", "positions_angstrom": [[1.491, 1.993, 8.816], [2.182, 4.196, 10.324], [9.067, 2.102, 5.31], [4.766, 9.084, 11.495], [9.126, 8.83, 7.468], [2.562, 6.069, 12.139], [10.117, 4.784, 8.192], [3.852, 3.66, 6.479], [1.049, 8.034, 7.534], [6.2, 9.432, 12.205], [8.272, 7.332, 5.467], [5.706, 0.946, 8.037], [7.428, 2.164, 9.719], [0.356, 10.106, 9.07], [5.2, 6.271, 7.094], [8.322, 10.027, 5.272], [3.523, 3.583, 8.039], [0.769, 0.953, 9.843], [2.013, 4.559, 11.916], [0.415, 4.538, 12.208], [8.78, 8.951, 11.757], [2.605, 4.09, 5.567], [10.39, 8.672, 8.47], [1.802, 0.709, 11.072], [9.113, 6.326, 11.7], [8.491, 2.135, 10.943], [7.546, 9.936, 11.436], [9.614, 4.819, 11.335], [1.323, 4.971, 5.941], [8.034, 4.657, 5.664], [4.728, 7.453, 6.088], [4.507, 6.543, 8.541], [7.152, 0.854, 8.788], [3.943, 8.838, 6.384], [2.524, 7.71, 10.052], [4.949, 4.838, 6.389], [9.989, 4.732, 9.768], [9.481, 3.463, 7.488], [6.614, 1.457, 5.591], [8.233, 0.871, 7.569], [0.058, 4.29, 5.202], [7.332, 10.098, 9.821], [2.642, 3.602, 13.005], [3.892, 7.863, 9.191], [1.112, 4.947, 7.569], [1.286, 8.006, 5.922], [9.931, 1.626, 10.465], [3.767, 2.248, 10.226], [4.82, 10.1, 5.957], [6.773, 6.34, 7.355], [8.552, 3.601, 11.622], [9.981, 7.745, 9.714], [9.26, 3.594, 5.87], [5.319, 1.043, 6.447], [2.704, 3.038, 9.306], [4.249, 10.326, 10.621], [3.405, 1.052, 11.249], [9.29, 6.03, 7.552], [9.034, 8.709, 5.843], [0.013, 8.662, 5.194], [8.076, 6.075, 6.471], [2.578, 8.879, 5.533], [1.52, 6.485, 5.444], [8.101, 0.973, 5.946], [3.508, 8.493, 12.372], [2.323, 7.584, 11.669], [9.798, 7.763, 11.314], [0.769, 7.991, 11.982], [3.565, 8.89, 7.962], [4.25, 2.17, 6.051], [5.086, 8.057, 10.293], [7.893, 0.976, 11.992], [7.763, 4.7, 23.428], [2.974, 3.078, 16.224], [5.051, 4.937, 23.528], [2.408, 6.283, 18.801], [1.795, 0.923, 18.252], [2.971, 3.304, 20.155], [9.68, 9.726, 18.794], [5.168, 1.035, 23.567], [9.075, -0.414, 23.57], [2.678, 6.465, 16.084], [6.351, 4.902, 17.083], [10.011, 4.621, 19.853], [6.225, 6.325, 14.252], [7.833, 6.628, 22.741], [2.269, 2.893, 21.958], [6.13, 6.65, 23.96], [0.849, 2.818, 23.547], [9.254, 0.636, 21.187], [1.198, 7.866, 18.121], [3.329, 2.338, 14.368], [1.488, 9.563, 20.124], [5.448, 8.472, 19.737], [8.439, 3.505, 20.365], [3.423, 5.867, 20.578], [10.426, 8.408, 23.363], [4.204, 8.866, 21.374], [4.748, 4.461, 19.88], [6.713, -0.407, 20.068], [2.232, 2.98, 18.214], [8.892, 7.386, 24.134], [9.178, 5.51, 21.596], [10.041, 4.437, 23.121], [6.558, 1.284, 22.134], [5.819, 1.218, 19.018], [3.582, 1.444, 22.485], [5.761, 4.724, 21.713], [4.396, -0.283, 18.926], [3.197, 4.35, 22.964], [3.846, 9.826, 23.727], [9.35, 8.341, 21.652], [7.253, 3.206, 21.979], [3.75, 7.852, 18.681], [5.932, 2.813, 20.194], [6.537, 8.215, 17.872], [11.124, 6.097, 23.607], [5.041, 8.264, 23.197], [7.19, 6.382, 18.058], [10.247, 8.019, 19.628], [5.498, 2.985, 24.042], [6.359, -0.655, 23.687], [8.886, 2.624, 23.026], [8.546, 7.182, 16.131], [0.975, 6.512, 20.329], [10.638, 0.744, 19.632], [4.254, 2.351, 18.308], [10.252, 1.129, 22.904], [2.658, 9.486, 16.221], [1.073, -0.32, 23.514], [3.811, 4.833, 18.114], [5.153, 3.34, 16.762], [7.695, -0.556, 22.061], [2.544, 9.487, 18.305], [10.722, 2.699, 19.166], [3.744, 6.678, 23.423], [2.555, -0.452, 21.994], [9.039, 6.454, 18.976], [2.161, 6.155, 22.216], [6.666, 8.099, 21.794], [1.252, 1.186, 21.396], [0.808, 4.295, 21.487], [1.703, 8.124, 22.33], [4.167, 0.427, 15.425], [10.419, 2.847, 16.076], [5.181, 3.004, 14.763], [6.481, 1.855, 13.499], [8.981, 9.354, 15.433], [2.94, 0.008, 15.503], [1.698, 6.744, 15.52], [2.058, 0.674, 14.87], [5.453, 4.5, 11.766], [8.988, 4.182, 17.325], [9.711, 3.511, 16.706], [3.911, 1.207, 12.738], [7.83, 4.651, 14.278], [6.693, 5.1, 9.895], [5.998, 6.305, 19.59], [6.065, 4.801, 10.823], [8.771, 8.283, 15.8], [5.659, 9.696, 16.542], [0.732, 6.99, 14.932], [7.014, 5.477, 14.275], [6.482, 1.862, 17.277], [1.132, 4.781, 18.277]]}, "run_times": ["melt and quench of 2 cells with the learned potential PET-MAD, 64 runs (165 atoms): 2,186 to 5,695 s each on 4 vCPUs (AMD EPYC, Intel Xeon).", "r²SCAN relaxation, 126 runs (165 atoms): 220 to 1,682 s each on 16 vCPUs (AMD EPYC, Intel Xeon).", "HSE06 single point, 4 runs (165 atoms): 579 to 944 s each on 16 vCPUs (AMD EPYC, Intel Xeon)."]}